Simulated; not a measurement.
{"formula": "MgZnS2", "space_group": "P-4m2", "property": "surface energy and band edges", "of": {"face": "(0 0 1)", "termination": "half a plane of Zn, with S at 1.32 Å beneath it as cut"}, "method": {"name": "r²SCAN on a slab, with HSE06 for the band edges that are marked so", "program": "dft", "known_error": "In our tests on ten faces, ionisation energies were on average 0.4 eV off in HSE06 and 0.8 in r²SCAN, and up to 1.1 and 1.7 too low (MgO), and seven faces' affinities 0.3 and 0.4 eV off on average, and up to 0.9 and 1.2; the surface energy is untested."}, "notes": ["The cut leaves half of one plane on each side, and a face that ends in a whole plane can have very different values.", "The cut breaks 13.1 Zn–S (2.35 Å) bonds per nm², for the two new faces together.", "The slab is bare and stoichiometric. A learned potential (PET-OMat) chose its cut and starting positions, from which r²SCAN relaxed it, with its middle held. A reconstruction may have been missed.", "The remaining notes are on the crystal's structure and ground state.", "The gap in r²SCAN is typically 20 to 30% too narrow, by our tests."], "caution": "Some of these results are doubtful; see the notes after them.", "values": {"surface_energy_J_per_m2": 0.73, "ionisation_energy_eV": 6.39, "electron_affinity_eV": 3.17, "ionisation_energy_hse06_eV": 6.78, "electron_affinity_hse06_eV": 2.97, "gap_at_face_eV": 3.23, "tensile_surface_stress_averaged_over_directions_N_per_m": -0.6, "outer_atoms_move_out_from_slab_middle_A": {"Zn": -1.07}}, "structure": {"cell": {"a": 3.901, "c": 5.545}, "sites": [["Mg", "1a", 0, 0, 0], ["Zn", "1c", 0.5, 0.5, 0.5], ["S", "2g", 0, 0.5, 0.2626]], "relaxed_in": "r²SCAN", "starting_structure": "a calculated one from the Materials Project", "slab": {"atoms": 32, "thickness_A": 22.2, "surface_cell": {"a": 5.52, "b": 5.52, "gamma": 90.0}}}, "ground_state": {"method": "r²SCAN", "program": "dft", "energy_above_hull_meV_per_atom": 31, "magnetic_order": "none"}, "notes_on_the_results": {"notes": ["Relaxing moves Zn atoms by up to 1.1 Å, so the values are of a face that has rearranged, and may no longer end as it was cut."]}, "run_times": {"this_property": ["The learned potential PET-OMat, first guess at the structure, which DFT may not use (4 atoms): 8 s on 4 vCPUs (Intel Xeon).", "The learned potential PET-OMat, screening and relaxations of candidate slabs, 3 runs (at most 128 atoms): from 27 s (1 face) to 1.8 min (12 faces) on 16 vCPUs, summing to 2.9 min.", "r²SCAN single point, 12 runs: from 6 s (4 atoms, 156 k-points) to 36 s (24 atoms, 24 k-points, cell with vacuum) on 4 vCPUs, summing to 3.8 min.", "r²SCAN single point (40 atoms, 12 k-points, cell with vacuum): 24 s on 16 vCPUs (AMD EPYC).", "r²SCAN relaxation in a fixed cell, 5 runs (cell with vacuum): from 9 s (32 atoms, 9 k-points, 2 steps) to 29 s (40 atoms, 9 k-points, 4 steps) on 16 vCPUs (AMD EPYC), summing to 77 s.", "r²SCAN relaxation in a fixed cell (24 atoms, 9 k-points, cell with vacuum, 3 steps): 18 s on 4 vCPUs (AMD EPYC).", "r²SCAN single point with band energies, 3 runs (cell with vacuum): from 23 s (32 atoms, 16 k-points, bands at 17 k-points) to 55 s (40 atoms, 12 k-points, bands at 22 k-points) on 16 vCPUs (AMD EPYC), summing to 1.8 min.", "r²SCAN single point with band energies, 2 runs (4 atoms, bands at 1 k-point): 5 s (108 k-points) and 6 s (64 k-points) on 4 vCPUs (AMD EPYC).", "HSE06 single point (4 atoms, 64 k-points): 6 s on 16 vCPUs (AMD EPYC).", "HSE06 single point, 3 runs (cell with vacuum): from 94 s (16 atoms, 12 k-points) to 5.5 min (28 atoms, 6 k-points) on 16 vCPUs (AMD EPYC), summing to 9.3 min.", "Together these used 4.5 vCPU-hours.", "These runs were for 3 cuts of its faces together."]}}